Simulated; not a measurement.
{"formula": "SmMn2Ge2", "space_group": "I4/mmm", "property": "magnetic moments under pressure", "method": {"name": "r²SCAN, from cells of slightly less and more volume with the shape and atoms relaxed, at 0 K", "program": "our DFT code", "known_error": "In our tests of r²SCAN on three strongly magnetic metals, the net moment's fall with pressure was within 12% of the measured one in two of them, but three times too small in YFe₂, and in 29 crystals whose d ln m/d ln V was 1 or more, another meta-GGA found no magnetic order in half, and typically differed by a factor of two in the rest; none of those tests used our PAW files with 4f in the core."}, "notes": ["r²SCAN can give V, Cr or Mn moments that are too large, or that the real metal lacks, and may then make it far too soft. In one test, on ten metals in which a third or more of the atoms were of those elements and had at least 1 μB, three bulk moduli were 24 to 43% below the measured ones, and the rest within 18%.", "The remaining notes are on the crystal's structure and ground state.", "Sm is calculated as trivalent, with its 4f electrons held in the core, so their moment and levels are left out. Its PAW file is pslibrary's, regenerated with an added f projector that was set by agreement with VASP.", "r²SCAN can give a metal moments that are too large, or that the real one lacks, and can choose the wrong order.", "r²SCAN's large moments on Mn made several metals' volumes over 5% too large in our tests."], "caution": "The crystal's structure or ground state is in some doubt; see the notes after the results.", "values": {"log_moment_slope_with_log_volume": 0.64, "hydrostatic_bulk_modulus_GPa": 84.0}, "structure": {"cell": {"a": 4.128, "c": 10.905}, "sites": [["Sm", "2a", 0, 0, 0], ["Mn", "4d", 0, 0.5, 0.25], ["Ge", "4e", 0, 0, 0.3831]], "relaxed_in": "r²SCAN", "starting_structure": "a calculated one from the Materials Project"}, "ground_state": {"method": "r²SCAN", "program": "our DFT code", "energy_above_hull_meV_per_atom": 0, "magnetic_order_without_4f_moments": "antiferromagnetic"}, "notes_on_the_results": {"notes": ["With 2% less and more volume (steps of 0.02 in ln V), and the shape and atoms relaxed, in the same magnetic order, the pressure changes by +1.75 and −1.61 GPa, which is a bulk modulus of 84.0 GPa. Each 1% of volume changes a by 0.33% and c by 0.34%.", "The integral of the spin density's size, which is 1.65 μB per atom, changes by −1.31% when squeezed and by +1.26% when stretched, so d ln m/d ln V is 0.64.", "The remaining notes are on the crystal's structure and ground state.", "In its magnetic order, a distortion shifts atoms by up to 0.03 Å, which is averaged out in the structure that is given."]}, "run_times": {"this_property": ["Our DFT code, r²SCAN relaxation in a fixed cell, 5 runs (20 atoms, 288 k-points, spin-polarised): from 43 s (1 step) to 1.9 min (4 steps) on 16 vCPUs, summing to 6.4 min."]}}